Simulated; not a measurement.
{"formula": "In2TiO5", "space_group": "Pnma", "property": "surface energy and band edges", "of": {"face": "(1 0 1)", "termination": "TiO2, with InO at 0.24 Å beneath it as cut"}, "method": {"name": "r²SCAN on a slab, with HSE06 for the band edges that are marked so", "program": "dft", "known_error": "In our tests on ten faces, ionisation energies were on average 0.4 eV off in HSE06 and 0.8 in r²SCAN, and up to 1.1 and 1.7 too low (MgO), and seven faces' affinities 0.3 and 0.4 eV off on average, and up to 0.9 and 1.2; the surface energy is untested."}, "notes": ["The band edges are the crystal's own, and leave out the face's states in the gap.", "The cut breaks 10.3 Ti–O (2.03 to 2.27 Å) and 6.9 In–O (2.16 to 2.20 Å) bonds per nm², for the two new faces together.", "The slab is bare and stoichiometric. A learned potential (PET-OMat) chose its cut and starting positions, from which r²SCAN relaxed it, with its middle held. A reconstruction may have been missed.", "The remaining notes are on the crystal's structure and ground state.", "The gap in r²SCAN is typically 20 to 30% too narrow, by our tests."], "values": {"surface_energy_J_per_m2": 0.93, "ionisation_energy_eV": 7.05, "electron_affinity_eV": 4.3, "ionisation_energy_hse06_eV": 7.72, "electron_affinity_hse06_eV": 4.03, "gap_at_face_eV": 2.34, "filled_surface_states_above_valence_top_eV": 0.41, "tensile_surface_stress_averaged_over_directions_N_per_m": 3.8, "outer_atoms_move_out_from_slab_middle_A": {"Ti": -0.08, "O": {"least": -0.11, "greatest": 0.4}}}, "structure": {"cell": {"a": 7.278, "b": 3.5, "c": 14.955}, "sites": [["In", "4c", 0.1, 0.25, 0.0835], ["In", "4c", 0.1725, 0.25, 0.7395], ["Ti", "4c", 0.1088, 0.25, 0.4221], ["O", "4c", 0.241, 0.25, 0.3195], ["O", "4c", 0.3464, 0.25, 0.4957], ["O", "4c", 0.3714, 0.25, 0.1487], ["O", "4c", 0.4265, 0.25, 0.9545], ["O", "4c", 0.4391, 0.25, 0.6756]], "relaxed_in": "r²SCAN", "starting_structure": "a calculated one from the Materials Project", "slab": {"atoms": 96, "thickness_A": 19.6, "surface_cell": {"a": 3.5, "b": 16.63, "gamma": 90.0}}}, "ground_state": {"method": "r²SCAN", "program": "dft", "energy_above_hull_meV_per_atom": 0, "magnetic_order": "none"}, "run_times": {"this_property": ["The learned potential PET-OMat, first guess at the structure, which DFT may not use (32 atoms): 8 s on 4 vCPUs (Intel Xeon).", "The learned potential PET-OMat, screening and relaxations of candidate slabs, 4 runs: from 94 s (at most 128 atoms, 1 face) to 14 min (at most 128 atoms, 13 faces) on 16 vCPUs (AMD EPYC), summing to 24 min.", "r²SCAN relaxation in a fixed cell, 6 runs (cell with vacuum): from 42 s (32 atoms, 15 k-points, 5 steps) to 16 min (96 atoms, 10 k-points, 8 steps) on 16 vCPUs (AMD EPYC), summing to 30 min.", "r²SCAN single point, 6 runs (cell with vacuum): from 22 s (64 atoms, 4 k-points) to 2.7 min (96 atoms, 12 k-points) on 16 vCPUs (AMD EPYC), summing to 7.6 min.", "r²SCAN single point, 6 runs: from 22 s (32 atoms, 8 k-points, cell with vacuum) to 2.2 min (64 atoms, 4 k-points, cell with vacuum) on 4 vCPUs, summing to 4.7 min.", "r²SCAN single point with band energies, 3 runs (cell with vacuum): from 89 s (64 atoms, 18 k-points, bands at 28 k-points) to 12 min (96 atoms, 12 k-points, bands at 23 k-points) on 16 vCPUs (AMD EPYC), summing to 18 min.", "r²SCAN single point with band energies, 2 runs (32 atoms, bands at 1 k-point): 24 s (24 k-points) and 27 s (30 k-points) on 4 vCPUs (AMD EPYC).", "HSE06 single point with band energies (32 atoms, 30 k-points, bands at 3 k-points): 3.6 min on 16 vCPUs (AMD EPYC).", "HSE06 single point, 3 runs (cell with vacuum): from 2.3 min (32 atoms, 8 k-points) to 51 min (64 atoms, 4 k-points) on 16 vCPUs (AMD EPYC), summing to 65 min.", "Together these used 40 vCPU-hours.", "These runs were for 3 cuts of its faces together."]}}